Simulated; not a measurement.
{"formula": "Ca2Pd4GaAs3", "space_group": "P-4m2", "property": "Bader charges", "method": {"name": "r²SCAN, with Bader's analysis of the density", "program": "our DFT code", "known_error": "In our tests on over 100 crystals, our DFT code's and VASP's mean charges of an element differed by 0.01 e in the median, and by about 0.3 e at most, in perchlorates, where our DFT code's match a calculation with all the electrons."}, "notes": ["Sites are numbered by element in the order of the structure's list, and are given only where an element's atoms differ by 0.05 e or more.", "A Bader charge is not an oxidation state: in a salt it's usually smaller, and in an alloy it also counts how the atoms share the space.", "Our own script averages the atoms' charges, and gives any maximum of the density on a bond between two like atoms of a non-metal or metalloid to those atoms.", "Electrons between the atoms, as in an electride, count as an atom's unless the density has a maximum there."], "structure": {"cell": {"a": 4.219, "c": 10.568}, "sites": [["Ca", "2g", 0, 0.5, 0.2433], ["Pd", "1a", 0, 0, 0], ["Pd", "1b", 0.5, 0.5, 0], ["Pd", "2g", 0, 0.5, 0.6335], ["Ga", "1c", 0.5, 0.5, 0.5], ["As", "1d", 0, 0, 0.5], ["As", "2g", 0, 0.5, 0.8651]], "relaxed_in": "r²SCAN", "starting_structure": "a calculated one from the Alexandria database"}, "values": {"mean_charges_e": {"Ca": 1.45, "Pd": -0.52, "Ga": 0.38, "As": -0.4}, "charges_of_unlike_sites_e": {"Pd1": -0.31, "Pd2": -0.31, "Pd3": -0.73, "As1": -0.33, "As2": -0.44}, "mean_basin_volumes_Å3": {"Ca": 13.9, "Pd": 20.4, "Ga": 16.1, "As": 20.9}}, "ground_state": {"method": "r²SCAN", "program": "our DFT code", "energy_above_hull_meV_per_atom": 69, "magnetic_order": "none"}, "run_times": {"this_property": ["Our DFT code, r²SCAN single point with Bader charges (10 atoms, 486 k-points): 35 s on 4 vCPUs (AMD EPYC)."]}}